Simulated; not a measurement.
{"formula": "Ba7Ga4Sb9", "space_group": "Pmmn", "property": "surface energy and work function", "of": {"face": "(1 0 0)", "terminations": ["2 Sb, with 2 Ba at 0.20 Å beneath it as cut", "Ga, with Ba3Ga2Sb5 at 1.96 Å beneath it as cut"]}, "method": {"name": "r²SCAN+rVV10 on a slab", "program": "dft", "known_error": "In our r²SCAN tests, work functions were 0.2 eV too low on average and up to 0.7 (37 faces of 16 crystals), and five elements' mean surface energies within 21% of measurement; compounds' are untested."}, "notes": ["The surface stress is rough: in our test on one face of a metal, it went from 0.8 to 1.9 N/m with the mesh and the thickness.", "The slab's two sides differ, so its energy and stress are their means, and any pair of numbers is in the order of the terminations.", "The slab is bare and stoichiometric. A learned potential (PET-OMat) chose its cut and starting positions, from which r²SCAN+rVV10 relaxed it, with its middle held. A reconstruction may have been missed, and no other thickness was tried.", "The values leave out spin–orbit coupling."], "caution": "Some of these results are doubtful; see the notes after them.", "structure": {"origin_choice": 2, "cell": {"a": 10.848, "b": 18.107, "c": 7.133}, "sites": [["Ba", "2a", 0.25, 0.25, 0.0784], ["Ba", "4e", 0.25, 0.5355, 0.0398], ["Ba", "8g", 0.0214, 0.626, 0.5427], ["Ga", "4e", 0.25, 0.1231, 0.7417], ["Ga", "4f", 0.5697, 0.25, 0.9425], ["Sb", "2a", 0.25, 0.25, 0.5452], ["Sb", "2b", 0.25, 0.75, 0.3271], ["Sb", "2b", 0.25, 0.75, 0.79], ["Sb", "4e", 0.25, 0.008, 0.52], ["Sb", "8g", 0.0402, 0.118, 0.9542]], "relaxed_in": "r²SCAN+rVV10", "starting_structure": "a calculated one from the Materials Project", "slab": {"atoms": 40, "thickness_A": 10.8, "surface_cell": {"a": 7.13, "b": 18.11, "gamma": 90.0}}}, "values": {"mean_surface_energy_J_per_m2": 0.77, "work_function_eV": [3.6, 3.93], "mean_tensile_surface_stress_averaged_over_directions_N_per_m": 1.0, "outer_atoms_move_out_from_slab_middle_A": [{"Sb": 0.21}, {"Ga": 0.26}]}, "ground_state": {"method": "r²SCAN+rVV10", "program": "dft", "energy_above_hull_meV_per_atom": 0, "magnetic_order": "none"}, "notes_on_the_results": {"notes": ["The final run, on a finer mesh than the relaxation's, leaves forces of up to 0.20 eV/Å, so the moves are rough.", "The cut breaks 12.4 Ba–Sb (3.42 to 3.78 Å), 3.1 Ba–Ga (3.58 to 3.60 Å) and 3.1 Ga–Sb (2.67 to 2.74 Å) bonds per nm², for the two new faces together.", "Another cut of this face gives 0.73 J/m², as the mean of its two sides."]}, "run_times": {"this_property": ["The learned potential PET-OMat, first guess at the structure, which DFT may not use (40 atoms): 8 s on 4 vCPUs (AMD EPYC).", "The learned potential PET-OMat, screening and relaxations of candidate slabs, 4 runs: from 92 s (at most 112 atoms, 1 face) to 6.0 min (at most 112 atoms, 11 faces) on 16 vCPUs, summing to 15 min.", "r²SCAN+rVV10 relaxation in a fixed cell, 4 runs (cell with vacuum): from 91 s (40 atoms, 24 k-points, 5 steps) to 3.1 min (80 atoms, 8 k-points, 8 steps) on 16 vCPUs (AMD EPYC), summing to 8.4 min.", "r²SCAN+rVV10 single point, 7 runs: from 28 s (40 atoms, 40 k-points, cell with vacuum) to 94 s (80 atoms, 15 k-points, cell with vacuum) on 16 vCPUs (AMD EPYC), summing to 8.0 min.", "r²SCAN+rVV10 single point with band energies (80 atoms, 15 k-points, bands at 9 k-points, cell with vacuum): 3.1 min on 16 vCPUs (AMD EPYC).", "Together these used 9.1 vCPU-hours.", "These runs were for 4 cuts of its faces together."]}}